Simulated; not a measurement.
{"material": "Pm-3m SrHg(110) on I4/mmm TiH₂(101)", "family": "joints between two conductors", "design": {"substrate": "TiH2", "film": "SrHg", "fit": 1}, "method": "One abrupt interface between two stoichiometric slabs in vacuum, at 0 K, with the film strained to the substrate. Indices are on the axes of each space group's standard setting. Each crystal was relaxed beforehand in r²SCAN+rVV10 in VASP. The learned potential PET-MAD ranked its faces and endings, and with D3 chose the arrangement, and but for magnetic metals and some other magnets set the film's thinning and inner displacements and each slab's far face, which DFT holds as they are. r²SCAN+rVV10 in our DFT code (PAW, 480 eV, dipole correction) relaxed up to 6 Å on each side of the interface, and the same atoms of each slab alone, for up to three pairs of endings. The values are those of the pair with the highest work of separation less the cost of its two cuts, which is the potential's less what the bare slabs gain in DFT.", "check_against_measurements": {"summary": "The works were compared with published values for 30 pairs. The 6 pairs of solid elements, whose values rest on estimated surface energies, were 0.27 J/m² off (root mean square), but the 24 of a metal on a carbide, nitride or boride, mostly measured as liquid drops and then raised by 28% (the median by which the solid metals' calculated surface energies exceed their liquids' measured surface tensions), were 1.3 J/m² too high on average, and their differences hardly beat predicting none (1.15 against 1.26 J/m²). The work functions of 41 faces, nearly all of elements, were 0.31 eV off, and 0.11 eV too low on average. Works between other compounds, and the distance, are unchecked. About a fifth of the library was added after this comparison: most of its magnets, ordered alloys and semimetals, every crystal of over 24 atoms, and those with Pr, Nd or a noble gas.", "properties": {"work of separation": {"bar": "missed, with an error in a change of 1.18 J/m², against a bar of 0.45 and 1.44 for predicting no change", "least_change_taken_as_resolved": "1.45 J/m²"}, "contact potential": {"bar": "missed, with an error in a change of 0.41 eV, against a bar of 0.30 and 0.82 for predicting no change", "least_change_taken_as_resolved": "0.45 eV"}}}, "warnings": ["Nothing tests how far the two crystals would react in time, or whether this interface could be grown. Other faces, endings or oxygen contents can give very different values."], "substrate": {"formula": "TiH2", "space_group": "I4/mmm", "lattice_lengths_A": [3.194, 3.194, 4.168], "face": "(101)", "cells_in_the_ending": 1, "outer_planes_before_relaxing": "H, Ti at 0.6 Å, H at 1.3 Å, H at 2.5 Å", "on_the_relaxed_bare_face": "each element's outermost atom lies at a depth of 0.0 Å for H and 0.8 Å for Ti", "bare_work_function_eV": 4.14}, "film": {"formula": "SrHg", "space_group": "Pm-3m", "lattice_lengths_A": [3.949, 3.949, 3.949], "face": "(110)", "cells_in_the_ending": 1, "outer_planes_before_relaxing": "SrHg, SrHg at 2.8 Å", "on_the_relaxed_bare_face": "each element's outermost atom lies at a depth of 0.0 Å for Sr and 0.2 Å for Hg", "note": "The lattice lengths are the unstrained crystal's, and the bare levels the strained film's.", "bare_work_function_eV": 2.8}, "fit": "4 cells of SrHg(110) on 11 of TiH₂(101), with [001] along [31-3], in 92.2 Å² and 172 atoms; the film is strained by +3.9% and +0.6% in the plane and −1.2% along its normal", "values": {"work_of_separation_J_per_m2": 1.21, "shortest_distance_across_A": 2.26, "contact_potential_eV": -1.34}, "standard_errors": {}, "definitions": {"work_of_separation_J_per_m2": "The energy to part the interface into two relaxed slabs, with the film still strained.", "shortest_distance_across_A": "The shortest distance between an atom of the substrate and one of the film.", "contact_potential_eV": "The film's work function less the substrate's, on the bare faces that join."}, "search": ["the learned potential PET-MAD, with D3's dispersion, relaxed 32 placings, and has a work of separation of 1.16 J/m² for this one", "TiH₂ ends, before relaxing and in one cell of its face, in H, Ti at 0.6 Å, H at 1.3 Å, H at 2.5 Å", "SrHg ends, before relaxing and in one cell of its face, in SrHg, SrHg at 2.8 Å"], "other_endings": [], "bonding": "shortest distance across 2.26 Å (Hg–H, the film's atom first); contacts within 1.17 times their covalent radii and 0.7 Å of both atoms' shortest: Sr–H 3.3 per nm² at 2.39–2.51 Å, Hg–Ti 3.3 per nm² at 2.98–3.09 Å, Sr–Ti 1.1 per nm² at 3.16 Å", "structure": {"cell_A": [[-7.559, 2.729, 0.0], [-3.566, -10.915, 0.0], [0.0, 0.0, 35.84]], "symbols": "H Ti H H Ti H H Ti H H Ti H H Ti H H Ti H H Ti H H Ti H H Ti H H Ti H H Ti H H Ti H H Ti H H Ti H H Ti H H Ti H H Ti H H Ti H H Ti H H Ti H H Ti H H Ti H H Ti H H Ti H H Ti H H Ti H H Ti H H Ti H H Ti H H Ti H H Ti H H Ti H H Ti H H Ti H H Ti H H Ti H H Ti H H Ti H H Ti H H Ti H H Ti H H Ti H H Ti H H Ti H Sr Hg Sr Hg Sr Hg Sr Hg Sr Hg Sr Hg Sr Hg Sr Hg Sr Hg Sr Hg Sr Hg Sr Hg Sr Hg Sr Hg Sr Hg Sr Hg Sr Hg Sr Hg Sr Hg Sr Hg", "substrate_atoms": 132, "positions_from_the_learned_potential_A": [[-7.54, -6.64, 6.78], [-9.05, -5.73, 7.56], [-6.1, -7.52, 8.16], [-9.11, -5.68, 9.41], [-6.16, -7.47, 10.06], [-7.69, -6.54, 10.68], [-6.24, -7.42, 11.95], [-7.78, -6.5, 12.56], [-9.3, -5.56, 13.24], [-7.82, -6.47, 14.47], [-7.91, -8.24, 15.23], [-6.35, -7.2, 15.83], [-8.95, -3.91, 6.78], [-2.9, -5.73, 7.56], [-7.51, -4.79, 8.16], [-2.97, -5.68, 9.41], [-7.57, -4.75, 10.06], [-9.11, -3.81, 10.68], [-7.65, -4.69, 11.95], [-9.17, -3.76, 12.58], [-3.15, -5.56, 13.21], [-9.21, -3.73, 14.5], [-9.33, -5.54, 15.12], [-7.71, -4.66, 15.8], [-4.47, -6.64, 6.78], [-5.98, -5.73, 7.56], [-3.02, -7.52, 8.16], [-6.04, -5.68, 9.41], [-3.09, -7.47, 10.06], [-4.62, -6.54, 10.68], [-3.15, -7.43, 11.95], [-4.68, -6.5, 12.54], [-6.21, -5.56, 13.1], [-4.7, -6.48, 14.44], [-4.87, -8.25, 15.16], [-3.29, -7.31, 15.82], [-5.88, -3.91, 6.78], [-7.39, -3.0, 7.56], [-4.44, -4.79, 8.16], [-7.45, -2.95, 9.41], [-4.5, -4.75, 10.06], [-6.03, -3.81, 10.68], [-4.59, -4.69, 11.95], [-6.11, -3.72, 12.56], [-7.64, -2.81, 13.25], [-6.13, -3.67, 14.47], [-6.24, -5.5, 14.92], [-4.76, -4.63, 15.77], [-7.29, -1.19, 6.78], [-1.24, -3.0, 7.56], [-5.85, -2.06, 8.16], [-1.31, -2.95, 9.41], [-5.91, -2.02, 10.06], [-7.45, -1.09, 10.68], [-5.99, -1.94, 11.95], [-7.55, -1.02, 12.56], [-1.51, -2.82, 13.23], [-7.62, -1.02, 14.47], [-7.67, -2.8, 15.16], [-6.12, -1.8, 15.85], [-2.81, -3.91, 6.78], [-4.32, -3.0, 7.56], [-8.92, -2.06, 8.16], [-4.38, -2.95, 9.41], [-8.99, -2.02, 10.06], [-2.96, -3.81, 10.68], [-9.08, -1.96, 11.95], [-3.05, -3.75, 12.57], [-4.57, -2.82, 13.26], [-3.12, -3.7, 14.48], [-3.2, -5.49, 15.08], [-1.65, -4.62, 15.77], [-4.22, -1.19, 6.78], [-5.73, -0.27, 7.56], [-2.78, -2.06, 8.16], [-5.79, -0.22, 9.41], [-2.84, -2.02, 10.06], [-4.37, -1.09, 10.68], [-2.92, -1.96, 11.95], [-4.44, -1.03, 12.57], [-5.98, -0.1, 13.16], [-4.5, -0.98, 14.48], [-4.6, -2.76, 15.19], [-3.0, -1.8, 15.9], [-5.63, 1.54, 6.78], [-7.14, 2.46, 7.56], [-4.19, 0.66, 8.16], [-7.21, 2.5, 9.41], [-4.25, 0.71, 10.06], [-5.79, 1.64, 10.68], [-4.33, 0.77, 11.95], [-5.85, 1.72, 12.56], [-7.39, 2.64, 13.22], [-5.89, 1.75, 14.49], [-6.08, -0.07, 15.0], [-4.55, 0.79, 15.82], [-1.15, -1.19, 6.78], [-2.66, -0.27, 7.56], [-7.26, 0.66, 8.16], [-2.72, -0.22, 9.41], [-7.33, 0.71, 10.06], [-1.3, -1.09, 10.68], [-7.41, 0.78, 11.95], [-1.38, -1.02, 12.57], [-2.91, -0.09, 13.24], [-1.44, -0.99, 14.49], [-1.57, -2.81, 15.11], [-7.56, 0.86, 15.85], [-6.13, -9.37, 6.78], [-7.63, -8.45, 7.56], [-4.68, -10.25, 8.16], [-7.7, -8.41, 9.41], [-4.75, -10.2, 10.06], [-6.28, -9.27, 10.68], [-4.84, -10.14, 11.96], [-6.37, -9.2, 12.59], [-7.89, -8.28, 13.3], [-6.41, -9.16, 14.52], [-2.96, -0.03, 15.12], [-4.94, -10.12, 15.86], [-10.61, -6.64, 6.78], [-4.56, -8.45, 7.56], [-9.17, -7.52, 8.16], [-4.63, -8.41, 9.41], [-9.23, -7.47, 10.06], [-3.21, -9.27, 10.68], [-9.33, -7.41, 11.95], [-3.3, -9.21, 12.58], [-4.82, -8.28, 13.26], [-3.34, -9.17, 14.5], [-7.43, 2.67, 15.09], [-9.46, -7.32, 15.78], [-5.15, -0.02, 29.06], [-9.72, -7.53, 28.93], [-7.82, -8.21, 26.27], [-7.04, 0.66, 26.35], [-5.15, -0.02, 23.54], [-9.72, -7.53, 23.54], [-7.84, -8.22, 20.78], [-7.05, 0.62, 20.82], [-5.17, -0.1, 18.07], [-9.54, -7.54, 17.99], [-6.94, -5.48, 29.06], [-7.94, -2.07, 28.93], [-6.04, -2.75, 26.27], [-8.82, -4.8, 26.35], [-6.93, -5.48, 23.54], [-7.93, -2.07, 23.54], [-6.04, -2.76, 20.73], [-8.78, -4.84, 20.86], [-6.92, -5.44, 18.04], [-8.13, -1.87, 18.0], [-1.37, -1.39, 29.06], [-5.94, -8.89, 28.93], [-4.04, -9.57, 26.27], [-3.26, -0.71, 26.35], [-1.37, -1.39, 23.54], [-5.94, -8.89, 23.54], [-4.05, -9.58, 20.79], [-3.27, -0.69, 20.82], [-1.34, -1.2, 18.07], [-6.13, -8.87, 18.01], [-3.16, -6.85, 29.06], [-4.16, -3.44, 28.93], [-2.26, -4.12, 26.27], [-5.04, -6.16, 26.35], [-3.15, -6.85, 23.54], [-4.15, -3.43, 23.54], [-2.26, -4.11, 20.84], [-5.06, -6.13, 20.83], [-3.14, -6.99, 18.21], [-3.91, -3.59, 18.02]], "relaxed_positions_A": [[-7.54, -6.64, 6.78], [-9.05, -5.73, 7.56], [-6.1, -7.52, 8.16], [-9.11, -5.68, 9.41], [-6.16, -7.47, 10.06], [-7.69, -6.54, 10.68], [-6.25, -7.41, 11.96], [-7.8, -6.48, 12.57], [-9.32, -5.55, 13.24], [-7.84, -6.45, 14.49], [-7.94, -8.21, 15.28], [-6.4, -7.16, 15.91], [-8.95, -3.91, 6.78], [-2.9, -5.73, 7.56], [-7.51, -4.79, 8.16], [-2.97, -5.68, 9.41], [-7.57, -4.75, 10.06], [-9.11, -3.81, 10.68], [-7.67, -4.68, 11.95], [-9.19, -3.74, 12.6], [-3.17, -5.54, 13.25], [-9.25, -3.69, 14.53], [-9.35, -5.5, 15.11], [-7.75, -4.63, 15.88], [-4.47, -6.64, 6.78], [-5.98, -5.73, 7.56], [-3.02, -7.52, 8.16], [-6.04, -5.68, 9.41], [-3.09, -7.47, 10.06], [-4.62, -6.54, 10.68], [-3.17, -7.41, 11.96], [-4.7, -6.49, 12.57], [-6.24, -5.54, 13.15], [-4.75, -6.45, 14.5], [-4.9, -8.23, 15.25], [-3.3, -7.28, 15.89], [-5.88, -3.91, 6.78], [-7.39, -3.0, 7.56], [-4.44, -4.79, 8.16], [-7.45, -2.95, 9.41], [-4.5, -4.75, 10.06], [-6.03, -3.81, 10.68], [-4.6, -4.68, 11.96], [-6.14, -3.71, 12.58], [-7.66, -2.79, 13.29], [-6.18, -3.64, 14.53], [-6.28, -5.48, 14.96], [-4.8, -4.61, 15.84], [-7.29, -1.19, 6.78], [-1.24, -3.0, 7.56], [-5.85, -2.06, 8.16], [-1.31, -2.95, 9.41], [-5.91, -2.02, 10.06], [-7.45, -1.09, 10.68], [-6.01, -1.93, 11.96], [-7.57, -1.01, 12.57], [-1.53, -2.81, 13.25], [-7.65, -0.99, 14.51], [-7.72, -2.77, 15.25], [-6.14, -1.73, 15.93], [-2.81, -3.91, 6.78], [-4.32, -3.0, 7.56], [-8.92, -2.06, 8.16], [-4.38, -2.95, 9.41], [-8.99, -2.02, 10.06], [-2.96, -3.81, 10.68], [-9.1, -1.95, 11.97], [-3.08, -3.73, 12.59], [-4.59, -2.8, 13.29], [-3.15, -3.67, 14.53], [-3.24, -5.46, 15.13], [-1.7, -4.57, 15.83], [-4.22, -1.19, 6.78], [-5.73, -0.27, 7.56], [-2.78, -2.06, 8.16], [-5.79, -0.22, 9.41], [-2.84, -2.02, 10.06], [-4.37, -1.09, 10.68], [-2.93, -1.94, 11.96], [-4.46, -1.02, 12.58], [-6.01, -0.08, 13.17], [-4.55, -0.96, 14.51], [-4.64, -2.73, 15.25], [-3.04, -1.75, 15.99], [-5.63, 1.54, 6.78], [-7.14, 2.46, 7.56], [-4.19, 0.66, 8.16], [-7.21, 2.5, 9.41], [-4.25, 0.71, 10.06], [-5.79, 1.64, 10.68], [-4.35, 0.78, 11.96], [-5.89, 1.74, 12.58], [-7.41, 2.66, 13.25], [-5.93, 1.8, 14.52], [-6.13, -0.01, 15.0], [-4.59, 0.81, 15.87], [-1.15, -1.19, 6.78], [-2.66, -0.27, 7.56], [-7.26, 0.66, 8.16], [-2.72, -0.22, 9.41], [-7.33, 0.71, 10.06], [-1.3, -1.09, 10.68], [-7.43, 0.79, 11.95], [-1.4, -1.0, 12.59], [-2.93, -0.07, 13.25], [-1.47, -0.96, 14.5], [-1.61, -2.76, 15.14], [-7.61, 0.89, 15.93], [-6.13, -9.37, 6.78], [-7.63, -8.45, 7.56], [-4.68, -10.25, 8.16], [-7.7, -8.41, 9.41], [-4.75, -10.2, 10.06], [-6.28, -9.27, 10.68], [-4.86, -10.13, 11.97], [-6.39, -9.18, 12.61], [-7.91, -8.26, 13.3], [-6.44, -9.13, 14.56], [-3.0, -0.02, 15.13], [-5.0, -10.11, 15.92], [-10.61, -6.64, 6.78], [-4.56, -8.45, 7.56], [-9.17, -7.52, 8.16], [-4.63, -8.41, 9.41], [-9.23, -7.47, 10.06], [-3.21, -9.27, 10.68], [-9.35, -7.4, 11.96], [-3.33, -9.19, 12.59], [-4.84, -8.27, 13.3], [-3.38, -9.15, 14.55], [-7.49, 2.69, 15.15], [-9.49, -7.28, 15.78], [-5.16, -0.03, 29.0], [-9.73, -7.54, 28.86], [-7.83, -8.22, 26.2], [-7.05, 0.65, 26.28], [-5.16, -0.03, 23.48], [-9.72, -7.54, 23.48], [-7.85, -8.22, 20.75], [-7.06, 0.62, 20.79], [-5.27, -0.09, 18.08], [-9.6, -7.54, 18.03], [-6.94, -5.49, 29.0], [-7.95, -2.08, 28.86], [-6.05, -2.76, 26.2], [-8.83, -4.81, 26.28], [-6.94, -5.49, 23.48], [-7.94, -2.08, 23.48], [-6.04, -2.77, 20.76], [-8.75, -4.88, 20.82], [-6.84, -5.47, 18.07], [-8.07, -1.93, 18.08], [-1.38, -1.4, 29.0], [-5.95, -8.9, 28.86], [-4.05, -9.58, 26.2], [-3.27, -0.71, 26.28], [-1.38, -1.4, 23.48], [-5.95, -8.9, 23.48], [-4.07, -9.58, 20.79], [-3.32, -0.66, 20.78], [-1.4, -1.23, 18.14], [-6.11, -8.93, 18.0], [-3.17, -6.85, 29.0], [-4.17, -3.45, 28.86], [-2.27, -4.12, 26.2], [-5.05, -6.17, 26.28], [-3.16, -6.85, 23.48], [-4.16, -3.44, 23.48], [-2.27, -4.11, 20.86], [-5.07, -6.12, 20.81], [-3.11, -6.97, 18.25], [-3.98, -3.55, 18.07]], "largest_force_eV_per_A": 0.031}, "run_times": ["structure search with the learned potential PET-MAD and D3 (172 atoms): 225 s on 16 vCPUs (AMD EPYC).", "r²SCAN+rVV10 relaxation of a slab in our DFT code, 3 runs (40 to 172 atoms): 48 to 166 s each on 16 vCPUs (AMD EPYC, Intel Xeon).", "r²SCAN+rVV10 single point of a slab in our DFT code, 3 runs (40 to 172 atoms): 62 to 265 s each on 16 vCPUs (AMD EPYC, Intel Xeon)."]}